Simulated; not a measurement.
{"film": "amorphous InGaZnO₄ of low density (5.24 g/cm³)", "defect": "one Cl in place of an O", "series": "Cl atoms in place of O in amorphous InGaZnO₄ of low density (5.24 g/cm³), from site to site", "method": "Plane-wave PAW DFT in our DFT code, at the one k-point (¼, ¼, ¼) and at the film's own fixed lattice. r²SCAN found the structures, with the middle of a smooth cutoff at 330 eV in the searches and then at 540 eV. HSE06, DD-PBE0 and HISS are single points at those structures, at 510 eV. DD-PBE0 has 1/ε∞ = 0.307 of exact exchange, by the film's calculated ε∞, and HISS is a double range-separated hybrid. An even number of electrons was relaxed without spin, and then tested for a lower magnetic state in r²SCAN, but not in the hybrids. \"HSE06, relaxed\" is no single point, but has each structure converged again in HSE06. At each charge DFT relaxed starting structures about the site. Where a first round of those gave a form of the wanted sort, with an even number of electrons, a learned potential proposed more. The lowest form of that sort was taken, which needn't be the lowest in the cell. Where hops were searched, it then settled, step by step, into any lower minimum that it reaches with its charge kept, either over less than 0.2 eV or, if that minimum is no hop away, by a way no higher than its lowest hop. The film wasn't annealed about it. At +1 it's the ion Cl⁻ at the chosen O's site, or within 2.5 Å of it. At −1, r²SCAN searched for a form that traps two further electrons on metals, of which one lies within 4.2 Å of that site or of the ion. Where there is none, or the level (+1/−1) lies over the conduction edge, it's a shallow donor as far as this search shows, and any such trap is at most metastable. Its starts had the ion at or beside its site, so that form and level are for an ion that has had no time to diffuse away. Parting into a neutral vacancy and a distant ion is often lower, and is estimated apart, where both were calculated. That adds the vacancy's formation energy to that of the added ion that is its cell's lowest in r²SCAN, with no interaction or barrier. Charge 0 wasn't searched, since all three traps of one electron that we tested gave it to the band in a larger cell. A formation energy has the Fermi level at the same method's conduction edge, counts Cl from ½Cl₂ and O from ½O₂ at rest, and has Kumagai and Oba's correction for a charge's images. A level (q/q′) is the Fermi level at which those charges' lowest forms tie. Unless they say otherwise, levels are counted from the same method's conduction edge in the perfect cell, with its atoms at rest, so a positive one is in the band. The valence edge is that cell's highest filled level, and a level under it means that the holes would rather be in the band. Two charges' forms may lie at different places, and what is calculated from both then includes the energy of that move. The edges are from a 2×2×2 mesh through Γ. Electrons that spread over more than a quarter of the atoms are the band's, and give no value. Atoms' charges and spins, lengths and harmonic wavenumbers are r²SCAN's, the last with all but the defect's own atoms held. A free energy adds the ideal gases, those atoms' modes and an O₂'s spin states, less the chosen O's three modes for each O of the film that those atoms include or replace, and no other change in the film's vibrations or edges. To see whether the glass itself had relaxed, each of r²SCAN's forms was undone and relaxed, which can miss a gain. A form one hop away wasn't, and may include one. It's the end of a hop that was recorded, and others may end lower. In, Ga and Zn count as bonded to O, F or N within 2.65, 2.35 and 2.5 Å, and to Cl within 0.35 more. Two anions are bonded within 2.1 Å, or 2.3 with Cl. A metal's count of O leaves out an added O₂. Its bond to O is broken or made if it passes that length by 0.15 Å on both sides. Coordinates are in Å from the middle of the defect's anions, or from the O that has most of a lone hole, as are a form's distances to the chosen site and to other forms. The film's change leaves out any atom that is added or taken out, with its bonds.", "film's_making": "The film is modelled by 8 cubic, periodic and stoichiometric cells of 168 atoms, with no surface and no hydrogen of their own. A learned potential cooled each from a melt, at 10 K/ps from 1,900 to 700 K, in a swollen box that it then released, which left it less dense, with wider voids. r²SCAN relaxed the cells to zero pressure, though a cube keeps a shear stress of about 1 GPa, and aged them: it put a vacancy (neutral, and +2) or a proton at each O, or a hydride beside each metal atom, relaxed, undid that and relaxed again, and kept any form that was over 0.04 eV lower with no O–O or metal–metal bond. A wider search can still find lower ones. A sputtered or ALD film isn't made so, and its structure may differ.", "known_errors": "At 30 sites of ten such defects in three compositions, r²SCAN's search was repeated with up to twice the starts and other random shakes. Of their 55 forms, 51 kept their energy within 0.05 eV. The other four differed by 0.3 to 0.5 eV (20 to 35% of r²SCAN's mean gap), two each way, so a search can miss a lower form. The two that fell were among the five traps beside F or Cl, so the level (+1/−1) may well be too high, there by 0.15 eV. In cells four times as large, relaxed again in r²SCAN at the lower cutoff and with no new search, 55 formation energies moved by 0.13 eV, and 39 levels by 0.12 (root mean squares; both about 9% of that gap). Those of charged added O, of two holes and of two trapped electrons moved by up to 0.5. At the same structures, 16 r²SCAN levels differed in VASP by 0.04 eV, and 47 formation energies by 0.08 (root mean squares; 3 and 6% of that gap). At 15 sites this defect's formation energy at +1 was higher there, by 0.13 eV (9%) on average, for a reason that we haven't traced. From each method's conduction edge, 27 two-electron levels of added O, and of N, F or Cl in an O's place, lay on average 0.60 eV higher in r²SCAN than in the RPA with G₀W₀'s edge, and 0.42 higher in HSE06 (20 and 14% of G₀W₀'s gap). DD-PBE0's and HISS's differed from the RPA's by 2 and 4% of it (root mean squares).", "lab_check": "No energy or level of this defect in an amorphous film was compared with a measurement, so those and their trends with composition are unchecked. In crystals, the enthalpies of making ZnCl₂, GaCl₃ and InCl₃ from their metals' oxides and Cl₂, with O₂ given off, were compared with measured ones, at 298 K and with r²SCAN's harmonic modes. HSE06's were 0.06 eV off for each Cl (a root mean square; 25% of these small enthalpies), within our bar of 0.2 eV, r²SCAN's 28%, DD-PBE0's 24% and HISS's 9%. HSE06's changes between metals were off by 12% of the measured changes, within our bar of 50%. None has dispersion, which would lower these open crystals, so errors may cancel there. HSE06's gap of amorphous InGaZnO₄ is 21% under measured ones, and DD-PBE0's and HISS's are 8 to 9% over.", "cell": {"atoms": "In24 Ga24 Zn24 O96", "side_Å": 13.49, "film's_density_g/cm³": 5.24}, "site": "cell 6, site 159 (In2Ga), an O that was chosen at random, apart from its cell's others", "that_O_in_the_perfect_film": {"its_metals_(and_how_many_O_each_has)": "Ga at 1.82 Å (4 O), In at 2.15 Å (6 O), In at 2.19 Å (5 O)", "Bader_charge_e": -1.3, "electron's_potential_energy_over_the_mean_at_O_eV": 0.5, "atoms_within_3.5_Å_of_it_xyz": "O 0.00 0.00 0.00; Ga -1.28 -1.22 0.45; In 1.87 0.15 1.05; In 0.96 -0.37 -1.93; O 2.20 1.22 -0.91; O 2.24 -1.76 0.17; O -2.40 -1.45 -0.98; O -0.47 -2.88 0.75; O -1.97 -0.95 2.14; O 0.29 -2.39 -1.97; O 1.04 -0.09 3.00; O -0.34 0.76 -3.07; Ga 1.00 -3.04 -0.42; O 1.68 2.38 1.53; In 1.34 3.14 -0.47"}, "cell's_gap_eV": {"r²SCAN": 1.4, "HSE06": 2.55, "DD-PBE0": 3.81, "HISS": 3.44, "HSE06, relaxed": 2.63}, "calculated_static_permittivity_in_the_correction": 10.0, "charges": [{"charge": "+1", "starting_structures": "24", "it_is": "a chloride ion", "its_anions": [{"atom": "Cl", "its_metals_(and_how_many_O_each_has)": "Ga at 2.28 Å (3 O), In at 2.84 Å (5 O)", "Bader_charge_e": -0.68}], "from_the_chosen_site_Å": 0.87, "film's_change": {"furthest_move": "Ga by 0.42 Å"}, "atoms_within_3.5_Å_xyz": "Cl 0.00 0.00 0.00; Ga -0.96 -2.03 0.39; In 2.64 -0.34 0.97; O 2.77 0.57 -1.06; In 1.76 -1.00 -2.25; O -1.42 -1.74 2.12; O -1.92 -2.23 -1.10; O -0.03 3.02 -1.09; O 0.38 0.16 -3.24; O 2.37 1.81 1.40; In 1.99 2.60 -0.60; O 1.67 -0.66 2.82; Ga -1.68 2.97 -0.32; O 0.17 -3.43 0.67", "its_own_atoms'_wavenumbers_cm⁻¹": [280, 152, 132], "formation_energy_eV": {"r²SCAN": 1.09, "HSE06": 1.42, "DD-PBE0": 1.91, "HISS": 1.82, "HSE06, relaxed": 1.45}, "of_which_the_images'_correction_in_r²SCAN_eV": 0.14, "to_add_for_a_free_energy_eV": {"against": "1 bar of Cl₂ and 0.2 bar of O₂", "100 °C": -0.06, "250 °C": -0.09}}, {"charge": "−1", "starting_structures": "47, of which 34 shared their charge with a band, or had no bond to hold it", "it_is": "a chloride ion, with two electrons trapped near it", "its_anions": [{"atom": "Cl", "its_metals_(and_how_many_O_each_has)": "Ga at 2.29 Å (3 O), In at 2.69 Å (5 O), In at 2.90 Å (5 O)", "Bader_charge_e": -0.67}], "trapped_electrons": {"of_the_highest_filled_level": "In with 3 O has 22% (and gains 0.63 e), Ga with 4 O has 14% (and gains 0.39 e)", "closest_of_those_metals": "In–Ga at 2.73 Å, against 4.94 in the perfect film"}, "from_the_chosen_site_Å": 0.77, "film's_change": {"furthest_move": "In by 2.04 Å", "move_over_0.5_Å": "3 In, 2 O and 1 Zn", "bonds_broken": "3 In–O, 1 Ga–O and 1 Zn–O", "bonds_made": "2 In–O"}, "atoms_within_3.5_Å_xyz": "Cl 0.00 0.00 0.00; Ga -1.07 -1.96 0.51; In 2.44 -0.15 1.13; In 1.71 -0.98 -2.13; O 2.80 0.67 -1.00; O -1.50 -1.51 2.20; O 0.30 0.20 -3.08; O -2.02 -2.17 -1.00; Ga -1.45 2.92 0.00; O 2.14 2.02 1.46; O 2.65 -2.01 -0.01; O 0.03 3.10 -1.30; O 1.57 -0.83 2.86; In 2.00 2.68 -0.63; O -2.72 1.90 -0.83; O 0.05 -3.38 0.78", "its_own_atoms'_wavenumbers_cm⁻¹": [273, 185, 151], "trapped_electrons'_Kohn–Sham_level_from_the_conduction_edge_eV": {"r²SCAN": -0.48, "HSE06": -1.07, "DD-PBE0": -2.13, "HISS": -1.56, "HSE06, relaxed": -1.19}, "formation_energy_eV": {"r²SCAN": 2.31, "HSE06": 2.34, "DD-PBE0": 1.93, "HISS": 2.39, "HSE06, relaxed": 2.3}, "of_which_the_images'_correction_in_r²SCAN_eV": 0.11, "to_add_for_a_free_energy_eV": {"against": "1 bar of Cl₂ and 0.2 bar of O₂"}}], "between_the_charges'_forms_in_r²SCAN_Å": {"+1 and −1": 0.1}, "levels_from_the_conduction_edge_eV": {"(+1/−1)": {"r²SCAN": 0.61, "HSE06": 0.46, "DD-PBE0": 0.01, "HISS": 0.29, "HSE06, relaxed": 0.42}}, "stablest_of_these_charges_at_the_conduction_edge,_before_any_hop": {"r²SCAN": "+1", "HSE06": "+1", "DD-PBE0": "+1", "HISS": "+1", "HSE06, relaxed": "+1"}, "those_methods_agree_on_it": true, "formation_energy_of_this_site's_bare_vacancy,_before_any_settling_elsewhere,_by_charge_eV": {"+2": {"r²SCAN": 4.51, "HSE06": 4.77, "DD-PBE0": 5.87, "HISS": 5.74, "HSE06, relaxed": 4.84}, "0": {"r²SCAN": 4.01, "HSE06": 3.86, "DD-PBE0": 4.0, "HISS": 4.37, "HSE06, relaxed": 3.83}}, "energy_of_filling_it_from_½Cl₂,_with_electrons_at_the_conduction_edge_eV": {"from charge 0 to +1": {"r²SCAN": -2.92, "HSE06": -2.44, "DD-PBE0": -2.09, "HISS": -2.56, "HSE06, relaxed": -2.38}, "from charge +2 to +1": {"r²SCAN": -3.42, "HSE06": -3.36, "DD-PBE0": -3.96, "HISS": -3.93, "HSE06, relaxed": -3.39}}, "if_it_parts_into_that_vacancy_and_a_distant_ion": {"added_ions_compared_in_this_cell": 1, "formation_energy_of_the_lowest_at_−1_eV": {"r²SCAN": -1.87, "HSE06": -1.82, "DD-PBE0": -2.37, "HISS": -2.3, "HSE06, relaxed": -1.86}, "its_sum_with_the_neutral_vacancy's_eV": {"r²SCAN": 2.14, "HSE06": 2.05, "DD-PBE0": 1.63, "HISS": 2.07, "HSE06, relaxed": 1.97}, "that_sum_over_the_searched_form_at_−1_eV": {"r²SCAN": -0.18, "HSE06": -0.29, "DD-PBE0": -0.3, "HISS": -0.31, "HSE06, relaxed": -0.33}, "level_(+1/−1)_with_that_sum,_from_the_conduction_edge_eV": {"r²SCAN": 0.52, "HSE06": 0.31, "DD-PBE0": -0.14, "HISS": 0.13, "HSE06, relaxed": 0.26}}, "notes": ["At charge −1, in r²SCAN, the highest filled level lies within 0.55 eV of the conduction edge, so in a larger cell the band may take its electrons.", "At charge −1, the film doesn't go back once the defect is undone, but in r²SCAN stays 0.73 eV over where it began.", "In r²SCAN, HSE06, DD-PBE0, HISS and relaxed HSE06 it's a shallow donor here, unless the ion can leave its site behind, and this form at −1 is at most metastable."], "note_on_the_runs": "A run of rough relaxations has up to four, with the time of all and the steps of the longest.", "run_times": ["rough r²SCAN relaxations of a search, in our DFT code, 30 runs (168 atoms): 98 to 1,930 s each on 4 vCPUs (AMD EPYC, Intel Xeon).", "relaxations with a learned potential, and not DFT (168 atoms): 7 s on one shared H100.", "r²SCAN relaxation and single point, in our DFT code, 4 runs (168 atoms): 252 to 413 s each on 8 vCPUs (AMD EPYC, Intel Xeon).", "single points in HSE06, DD-PBE0, HISS, with the search for lower states, in our DFT code, 2 runs (168 atoms): 47 to 55 s each on one H100.", "HSE06 relaxation and single point, in our DFT code, 2 runs (168 atoms): 25 to 33 s each on one H100.", "r²SCAN force constants by finite differences, in our DFT code, 3 runs (168 atoms): 420 to 911 s each on 8 vCPUs (AMD EPYC, Intel Xeon).", "the molecule Cl₂ in each method, with its modes, in our DFT code (2 atoms): 120 s on 8 vCPUs (AMD EPYC).", "the molecule O₂ in each method, in our DFT code (2 atoms): 46 s on one H200.", "rough r²SCAN relaxations of a search, in our DFT code (168 atoms): 49 s on 8 vCPUs (AMD EPYC).", "single points in HSE06, DD-PBE0, HISS, with the search for lower states, in our DFT code (168 atoms): 39 s on one H200.", "HSE06 relaxation and single point, in our DFT code (168 atoms): 30 s on one H200.", "single points in r²SCAN, HSE06, DD-PBE0, HISS, with the search for lower states, in our DFT code (168 atoms): 127 s on one H200.", "single points in HSE06, with the search for lower states, in our DFT code (168 atoms): 37 s on one H200."]}